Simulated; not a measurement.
{"formula": "TiCrIr2B2", "space_group": "P-62m", "property": "Bader charges", "method": {"name": "r²SCAN, with Bader's analysis of the density", "program": "our DFT code", "known_error": "In our tests on over 100 crystals, our DFT code's and VASP's mean charges of an element differed by 0.01 e in the median, and by about 0.3 e at most, in perchlorates, where our DFT code's match a calculation with all the electrons."}, "notes": ["Sites are numbered by element in the order of the structure's list, and are given only where an element's atoms differ by 0.05 e or more.", "A Bader charge is not an oxidation state: in a salt it's usually smaller, and in an alloy it also counts how the atoms share the space.", "Our own script averages the atoms' charges, and gives any maximum of the density on a bond between two like atoms of a non-metal or metalloid to those atoms.", "Electrons between the atoms, as in an electride, count as an atom's unless the density has a maximum there.", "The values leave out spin–orbit coupling.", "The remaining notes are on the crystal's structure and ground state.", "r²SCAN puts the magnetic metals Cr, Fe and Co too low in energy beside many of their compounds, so one that has been made can seem unstable, most of all where that element is among its competing phases.", "r²SCAN can give a metal moments that are too large, or that the real one lacks, and can choose the wrong order."], "caution": "The crystal's structure or ground state is in some doubt; see the notes after the results.", "values": {"mean_charges_e": {"Ti": 1.67, "Cr": 1.02, "Ir": -0.89, "B": -0.45}, "charges_of_unlike_sites_e": {"B1": -0.77, "B2": -0.04, "B3": -0.62}, "mean_basin_volumes_Å3": {"Ti": 8.6, "Cr": 8.8, "Ir": 17.4, "B": 7.8}}, "structure": {"cell": {"a": 8.5, "c": 3.246}, "sites": [["Ti", "3f", 0.415, 0, 0], ["Cr", "3f", 0.8244, 0, 0], ["Ir", "6k", 0.1873, 0.7259, 0.5], ["B", "1b", 0, 0, 0.5], ["B", "2c", "1/3", "2/3", 0], ["B", "3g", 0.2035, 0, 0.5]], "relaxed_in": "r²SCAN", "starting_structure": "a calculated one from the Materials Project"}, "ground_state": {"method": "r²SCAN", "program": "our DFT code", "energy_above_hull_meV_per_atom": 46, "magnetic_order": "ferrimagnetic", "kind_of_order_is_decided_in_this_method": false}, "notes_on_the_results": {"notes": ["The remaining notes are on the crystal's structure and ground state.", "The magnetic order is undecided, since most of the net moment is that of Cr spins, alone or in chains or layers, on which the other spins' couplings largely cancel, and no order was obtained that differs only in that these alternate.", "A non-collinear magnetic order, of which none was calculated, is likely to be lower.", "In its magnetic order, a distortion strains the crystal by up to 0.2% and shifts atoms by up to 0.03 Å, which is averaged out in the structure that is given."]}, "run_times": {"this_property": ["Our DFT code, r²SCAN single point with Bader charges (18 atoms, 540 k-points, spin-polarised): 1.8 min on 16 vCPUs (AMD EPYC)."]}}